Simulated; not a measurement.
{"formula": "Au2PbBi", "space_group": "Amm2", "property": "relaxed structure and formation energy", "method": {"name": "r²SCAN", "program": "dft", "known_error": "On compounds other than oxides and halides in our tests, it missed measured formation enthalpies by 0.06 eV per atom and volumes by 1.6% on average. Its competing phases and elements may have used any of our builds. Put on one zero, their energies agreed within 0.13 meV per atom in nine of ten, but about one magnetic run in fifty ended in another state."}, "notes": ["A learned potential took the relaxation's first steps, and DFT finished it. No distortion of lower symmetry was looked for, except any that an order of spins or orbitals brings, so the crystal may be unstable against one.", "The values with spin–orbit coupling rest on a further run, with no atom moved. All the others leave it out. In our tests on four compounds of Pb, formation energies lay 0.12 eV per atom below measured enthalpies on average without the coupling, and 0.03 below with it.", "The hull is built from a list of measured and predicted phases of these elements, in the same method. Most of those were relaxed by a learned potential and then loosely by DFT, which in a few left the potential's cell as it was.", "In our tests the cohesive energies of 22 transition metals missed by 0.4 eV per atom on average, and a compound carries its elements' errors in proportion.", "Without spin–orbit coupling, which lowers free atoms of Tl, Pb, Bi and Po, the cohesive energy is too high.", "The states at the Fermi level are averaged over about 0.1 eV.", "A label such as Au1 counts that element's sites, in the structure's order.", "The formation energy is relative to fcc Au, fcc Pb and rhombohedral Bi."], "structure": {"cell": {"a": 4.219, "b": 4.167, "c": 11.066}, "sites": [["Au", "2a", 0, 0, 0], ["Au", "2b", 0.5, 0, 0.1809], ["Pb", "2a", 0, 0, 0.735], ["Bi", "2b", 0.5, 0, 0.4455]], "relaxed_in": "r²SCAN", "before_relaxation": {"source": "a calculated one, made by putting other elements into a structure from the Materials Project or the Crystallography Open Database and relaxing it with the learned potential PET-OMat", "space_group": "Amm2", "cell": {"a": 4.364, "b": 4.121, "c": 11.094}, "sites": [["Au", "2a", 0, 0, 0], ["Au", "2b", 0.5, 0, 0.1739], ["Pb", "2a", 0, 0, 0.7325], ["Bi", "2b", 0.5, 0, 0.443]]}}, "values": {"formation_energy_eV_per_atom": -0.054, "energy_above_hull_meV_per_atom": 19, "cohesive_energy_eV_per_atom": 3.04, "band_gap_eV": 0.0, "states_at_fermi_level_per_eV_per_atom": 0.42, "unenhanced_sommerfeld_coefficient_mJ_per_K2_per_mol_of_atoms": 0.99, "density_g_per_cm3": 13.83, "volume_Å3_per_atom": 24.31, "magnetic_order": "none", "formation_energy_with_spin_orbit_eV_per_atom": 0.003, "band_gap_with_spin_orbit_eV": 0.0, "states_at_fermi_level_with_spin_orbit_per_eV_per_atom": 0.42, "dimensions_of_bonding": 3, "is_polar": true, "nearest_neighbours_Å": {"Au–Au": 2.91, "Au–Bi": 2.93, "Au–Pb": 2.93}, "neighbours": {"Au1": "2 Au at 2.91 Å, 3 Pb (1 at 2.93 and 2 at 3.33 Å) and 4 Bi at 3.03 Å", "Au2": "2 Au at 2.91 Å, 3 Bi (1 at 2.93 and 2 at 3.34 Å) and 4 Pb at 3.02 Å", "Pb": "7 Au (1 at 2.93, 4 at 3.02 and 2 at 3.33 Å)", "Bi": "7 Au (1 at 2.93, 4 at 3.03 and 2 at 3.34 Å)"}, "shortest_distances_of_other_pairs_Å": {"Pb–Bi": 3.77}, "lowest_mixture_of_other_formulas": [{"formula": "Au3PbBi2", "space_group": "Cmcm", "share_of_atoms": 0.75, "formation_energy_eV_per_atom": -0.05, "structure_is_by_analogy": true}, {"formula": "AuPb", "space_group": "P6_3/mmc", "share_of_atoms": 0.25, "formation_energy_eV_per_atom": -0.107, "structure_is_by_analogy": true}], "energy_above_that_mixture_meV_per_atom": 10}, "notes_on_the_results": {"notes": ["The crystal lies 19 meV per atom above another structure of this formula, one from OQMD in space group P-6m2. That structure has a formation energy of −0.074 eV per atom and 25.6 Å³ per atom, and is listed with 4 atoms in its primitive cell. On its own mesh of k-points, that structure's gap is zero in r²SCAN.", "No lower state came from starting with parallel or opposed spins."]}, "run_times": {"relaxation_and_ground_state": ["The learned potential PET-MAD, first guess at the structure, which DFT may not use (4 atoms): 12 s on 4 vCPUs (AMD EPYC).", "r²SCAN single point, 10 runs: from 5 s (4 atoms, 120 k-points, spin-polarised) to 19 s (8 atoms, 288 k-points, spin-polarised, light settings) on 4 vCPUs (AMD EPYC), summing to 86 s.", "r²SCAN single point, 2 runs (8 atoms, spin-polarised, light settings): 7 s (200 k-points) and 10 s (270 k-points) on 16 vCPUs (AMD EPYC).", "r²SCAN relaxation (4 atoms, 420 k-points, 6 steps): 12 s on 4 vCPUs (AMD EPYC).", "r²SCAN relaxation (4 atoms, 2,160 k-points, 6 steps): 26 s on 16 vCPUs (Intel Xeon).", "r²SCAN single point with band energies (4 atoms, 480 k-points, bands at 358 k-points): 14 s on 4 vCPUs (AMD EPYC).", "r²SCAN single point with density of states (4 atoms, 1,890 k-points): 12 s on 16 vCPUs (AMD EPYC).", "r²SCAN+SOC single point with density of states (4 atoms, 1,890 k-points): 26 s on 16 vCPUs (AMD EPYC).", "Together these used 30 vCPU-minutes."]}}